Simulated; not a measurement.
{"material": "amorphous Al₈₀Sc₁₂La₈ oxide", "nominal_atomic_percent": {"Al": 32.0, "La": 3.2, "O": 60.0, "Sc": 4.8}, "how_its_cells_were_made": "The learned potential PET-MAD-S 1.6 cooled 6 melts of about 100 atoms (starting temperature 3000 to 3300 K) at 67 to 73 K/ps, with its pressure corrected to DFT's, to 45% of their starting temperature, and then to 300 K in a few ps. VASP, in r²SCAN+rVV10 without spin, then relaxed each glass's atoms and volume at 0 K. Springs kept the hot anions from pairing. So fast a quench leaves more disorder than a real glass has, and the composition may really crystallise or unmix.", "cell": "Number 1 of 6. One cell's values scatter about the glass's.", "atoms_in_the_cell": {"Al": 32, "La": 3, "O": 60, "Sc": 5}, "structure": {"method": "A learned potential's quench, last relaxed in r²SCAN+rVV10 by our DFT code.", "cubic_cell_side_angstrom": 10.425, "positions_angstrom": {"Al": [[6.17, 5.48, 4.61], [3.27, 5.07, 9.58], [0.47, 6.91, 1.81], [8.14, 7.65, 5.27], [7.38, 8.04, 8.48], [1.24, 4.06, 2.9], [9.92, 9.29, 3.99], [7.79, 3.39, 2.72], [3.48, 7.67, 1.03], [7.79, 0.18, 5.6], [5.84, 7.82, 2.92], [7.65, 0.28, 2.76], [10.11, 1.68, 4.15], [4.41, 4.87, 1.97], [2.82, 2.36, 5.01], [8.84, 5.24, 8.07], [4.6, 3.62, 7.12], [7.91, 1.2, 0.18], [9.75, 4.38, 0.61], [5.19, 2.66, 10.27], [4.95, 8.96, 9.06], [2.89, 7.65, 6.74], [5.23, 8.66, 5.7], [2.73, 9.83, 4.14], [5.54, 6.15, 7.65], [5.84, 2.32, 4.61], [8.35, 8.35, 0.98], [8.92, 4.32, 5.35], [2.6, 10.41, 7.12], [8.32, 2.53, 8.36], [0.66, 6.4, 4.83], [4.63, 10.04, 1.7]], "La": [[0.82, 10.15, 1.23], [6.82, 5.69, 0.2], [10.0, 10.2, 7.83]], "O": [[1.2, 9.24, 3.62], [9.71, 8.17, 2.13], [2.98, 4.14, 2.66], [7.93, 1.15, 7.19], [0.07, 5.96, 0.39], [9.1, 3.15, 4.03], [0.16, 4.84, 5.52], [4.11, 10.07, 7.95], [0.22, 9.08, 9.69], [7.66, 1.91, 1.79], [2.11, 6.44, 5.78], [8.12, 8.47, 6.89], [2.6, 6.55, 8.47], [9.62, 0.47, 2.94], [5.34, 5.92, 3.06], [8.63, 3.77, 7.04], [9.27, 1.47, 9.49], [7.33, 6.12, 7.94], [4.12, 9.09, 0.17], [1.72, 8.88, 7.23], [8.39, 4.68, 1.71], [2.64, 0.66, 5.46], [0.85, 5.83, 3.15], [7.95, 5.8, 5.05], [1.53, 1.1, 7.91], [6.09, 10.1, 6.03], [7.03, 7.46, 1.69], [3.18, 0.19, 2.62], [4.69, 7.57, 6.99], [8.14, 9.27, 4.28], [6.26, 7.56, 4.72], [3.57, 8.73, 5.21], [2.96, 3.51, 6.36], [7.2, 1.24, 4.26], [1.83, 4.18, 8.92], [4.75, 4.83, 8.56], [4.17, 8.23, 2.5], [2.05, 1.4, 0.52], [0.4, 3.43, 1.54], [10.32, 6.1, 7.9], [4.42, 2.29, 8.56], [5.36, 5.11, 6.16], [3.57, 3.5, 0.17], [5.71, 7.35, 9.14], [1.77, 7.76, 0.98], [3.93, 6.02, 0.61], [6.82, 2.18, 9.47], [5.62, 2.43, 6.33], [1.3, 2.55, 4.01], [9.92, 7.68, 4.93], [6.09, 9.74, 2.66], [5.72, 3.88, 1.18], [6.57, 9.68, 8.88], [8.78, 4.18, 9.5], [4.23, 2.26, 3.95], [8.42, 7.6, 9.83], [6.59, 3.81, 3.98], [4.89, 1.24, 0.91], [9.76, 0.43, 5.41], [8.12, 10.07, 0.98]], "Sc": [[3.32, 2.15, 1.89], [0.78, 7.24, 9.33], [1.52, 4.98, 7.11], [2.4, 2.29, 9.25], [5.85, 0.88, 7.72]]}}, "density": {"method": "The volume that VASP's r²SCAN+rVV10 gave after the learned potential's quench.", "known_error": "It was 4% from the measured density (root mean square) in 45 oxide glasses and dense films.", "g_per_cm3": 3.61}, "thermal_conductivity": {"method": "Calculated by the harmonic theory of Allen and Feldman, in r²SCAN+rVV10 without spin, by our plane-wave PAW DFT code. That relaxed the cell's atoms again at its volume, to 0.003 eV/Å, and found its force constants by perturbation theory, at 500 eV and Γ. They were interpolated to 4×4×4 wavevectors, with the long-ranged forces of the Born charges. A mode's diffusivity sums its couplings to the others by the heat flux, and we gave that sum's delta function a Gaussian's standard deviation of 1.4 meV, which is four spacings of the lower half of the modes. The modes have Bose–Einstein statistics, and the structure is frozen at every temperature. Anharmonicity, the long free paths of sound waves, any electrons' heat and a film's interfaces are left out.", "known_error": "It usually reads low, and it failed its check on films. For about 55 bulk oxide glasses at room temperature, it gave a median 0.8 of the measured value, and 0.65 to 1.1 for eight in ten. About a quarter of those were measured as diffusivities, which we multiplied by our own heat capacities. For 19 oxide and nitride films the median was 0.8 too, but that range was 0.5 to 1.6, and it predicted the changes between one laboratory's films no better than assuming none. In–Zn and In–Ga–Zn oxides read 0.45 to 0.75, and no oxide of Hf or Zr could be checked. Other temperatures are nearly unchecked, and the cold values can be much lower still, as Si₃N₄'s was at 100 K.", "at_300_k_w_per_m_k": 1.33, "along_x_y_and_z_at_300_k_w_per_m_k": [1.2, 1.45, 1.35], "by_temperature_w_per_m_k": {"100 K": 0.518, "150 K": 0.815, "200 K": 1.04, "250 K": 1.21, "300 K": 1.33, "400 K": 1.49, "500 K": 1.58, "600 K": 1.63}}, "dielectric_response": {"method": "Perturbation theory in r²SCAN+rVV10 by our DFT code, on a shifted 2×2×2 mesh, with the ions' part from the harmonic modes at Γ. One soft mode can dominate that part in a cell.", "known_error": "These weren't themselves checked against measurements. In 356 oxide cells both constants were a median 2% above those of a method in VASP, whose static constant erred by about 25% against measured oxides. That one was 1.6 to 1.8 times too high for five of nine films with much La or Zr, and only 0.4 to 0.6 of the four highest measured constants, those of Nb₂O₅, SrTa₂O₆, LaLuO₃ and a bismuth borate.", "electronic_dielectric_constant": 3.13, "static_dielectric_constant": 11.6, "mean_born_charges_e": {"Al": 2.78, "La": 4.01, "O": -1.97, "Sc": 3.51}}, "run_times": ["r²SCAN+rVV10 relaxation, perturbation theory with a field and Allen–Feldman sums in our DFT code (100 atoms): 419 s on 16 vCPUs (AMD EPYC)."]}